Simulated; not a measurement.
{"formula": "Tl2InPaS4", "space_group": "P2/m", "property": "effective masses", "method": {"name": "r²SCAN+rVV10 without spin–orbit coupling or phonons, as the bare bands' conductivity masses, averaged over each edge's carriers at 300 K", "program": "The DFT code and BoltzTraP2 26.3.1", "known_error": "Our tests don't cover masses that fail their checks, or that are from a gap under 0.1 eV."}, "notes": ["In reality an actinide's 5f bands are much changed by spin–orbit coupling and by correlation, which are left out, so the figures for any edge that is made of them are only a rough guide.", "The remaining notes are on the crystal's structure and ground state.", "Few compounds of Pa have been made, so a missing competing phase is likelier than usual."], "caution": "Some of these results are doubtful; see the notes after them.", "values": {"electron_mass_mₑ": null, "hole_mass_mₑ": null}, "structure": {"cell": {"a": 7.512, "b": 4.089, "c": 7.522, "beta": 107.66}, "sites": [["Tl", "1a", 0, 0, 0], ["Tl", "1e", 0.5, 0.5, 0], ["In", "1f", 0, 0.5, 0.5], ["Pa", "1g", 0.5, 0, 0.5], ["S", "2m", 0.28, 0, 0.7016], ["S", "2n", 0.2915, 0.5, 0.3]], "relaxed_in": "r²SCAN+rVV10", "starting_structure": "a calculated one from the Alexandria database"}, "ground_state": {"method": "r²SCAN+rVV10", "program": "dft", "energy_above_hull_meV_per_atom": 81, "magnetic_order": "none", "kind_of_order_is_decided_in_this_method": false}, "notes_on_the_results": {"notes": ["Carrier masses, by BoltzTraP2 on the DFT code's bands in r²SCAN+rVV10 without spin–orbit coupling, whose gap is 0.09 eV. They are averaged over the carriers in all of a band edge's valleys at 300 K, with one relaxation time. Below, k is in the reciprocal axes of the conventional cell. The figures in these notes are only a guide, and aren't given as values.", "Electrons, whose edge lies at a point near k = (0.48, 0.41, −0.48): 1.37 mₑ along [101], 3.25 along b and 3.57 along [10−1], with a harmonic mean of 2.28. Their density-of-states mass, with all bands and valleys, is 3.08 mₑ. At the edge's own wavevector, the next band lies 0.26 eV higher. Among the states within 0.1 eV of the edge, that vertical distance falls to about 0.11 eV.", "Holes, whose edge lies at the zone-boundary point k = (0.5, 0, −0.5): 0.51 mₑ at 13° from the normal to the bc plane, 0.60 along b and 4.88 at 13° from c, with a harmonic mean of 0.79. Their density-of-states mass, with all bands and valleys, is 1.20 mₑ. At the edge's own wavevector, the next band lies 1.23 eV lower. Among the states within 0.1 eV of the edge, that vertical distance falls to about 1.14 eV.", "With a gap under 0.1 eV the masses are unsure, since a slight error in the levels could close it, or change a light mass greatly.", "The remaining notes are on the crystal's structure and ground state.", "A rougher run with a net moment of 1 μB held in the primitive cell lay 12.9 meV per atom lower, so a state with moments probably lies lower.", "In r²SCAN+rVV10, a gap as narrow as this crystal's is often half the real one, or less.", "Spin–orbit coupling takes the ground state's density of states at the Fermi level from 0.00 to 0.23 per eV per atom."]}, "run_times": {"this_property": ["r²SCAN+rVV10 single point with band energies, 5 runs (8 atoms, 96 k-points): from 7 s (bands at 300 k-points) to 19 s (bands at 320 k-points) on 16 vCPUs, summing to 65 s.", "r²SCAN+rVV10 single point with band energies (8 atoms, 96 k-points, bands at 1 k-point): 13 s on 4 vCPUs (Intel Xeon).", "BoltzTraP2, band interpolation and Boltzmann transport (8 atoms, 4 bands, 599 irreducible k-points): 10 s on 4 vCPUs (AMD EPYC).", "Together these used 19 vCPU-minutes."]}}